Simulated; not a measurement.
{"material": "amorphous In₅₁Sn₄₉ oxide", "family": "amorphous oxide semiconductors", "design": {"base": "In", "second": "Sn", "second_percent": 49, "third": null, "third_percent": 0, "fourth": null, "fourth_percent": 0}, "nominal_atomic_percent": {"In": 18.58, "O": 63.57, "Sn": 17.85}, "method": "One cell of this glass, which learned potentials quenched from the melt and DFT then relaxed. One cell's values scatter about the glass's. Springs kept the hot anions from pairing. So fast a quench leaves more disorder than a real glass has, and the composition may really crystallise or unmix. VASP then calculated the cells in r²SCAN+rVV10 at one k-point, without spin. A cell counts as relaxed if no force is over 0.15 eV/Å. A learned potential proposes how the ions follow a strain or a field, and directions in which it slides are pinned. That can leave one cell's modulus a fifth too high. The moduli are Voigt's averages, an upper bound. Neighbours are counted within 1.32 times the cation's usual distance to its three nearest anions, and their means are over the cations. The mean bond length averages each kind of bond's median. The formation energy is from the elements' crystals and molecules, whose runs had their own cutoff and k-meshes, with no correction. The electrons' responses are plain r²SCAN's. The spectrum is of independent electrons on a finer mesh, with the empty bands raised by HSE06's shift. Tauc's line is fitted where α is 30,000 to 200,000 per cm, and no gap is given where it ends well below the cells' lowest transitions. The index is at 633 nm, from ε∞ in a finite field, with that spectrum's dispersion.", "check_against_measurements": {"summary": "Against measurements on dense films and bulk glasses of oxides and oxynitrides, this method's mean error, and its root-mean-square error in a change, were: density 1% low and 5% (45 cases); Young's modulus 18% low and 21% (29 cases); index 1% high and 3% (34 cases); dielectric constant κ 3% low and 37% (76 cases); Tauc gap 13% low and 23% (31 cases, and 1 with no value). Over amorphous materials of all sorts, they were 1% high and 2% for 50 bond lengths, and 1% high and 13% for 53 coordination numbers. No formation energy or thermal conductivity was compared.", "properties": {"density": {"bar": "met", "least_change_taken_as_resolved": "12%"}, "Young's modulus": {"bar": "missed, with an error in a change of 21% (23% among films), against a bar of 11% and 64% for predicting no change", "least_change_taken_as_resolved": "26%"}, "refractive index": {"bar": "missed, with an error in a change of 4.1% among films, against a bar of 3.5% and 19% for predicting no change", "least_change_taken_as_resolved": "7%"}, "dielectric constant κ": {"bar": "missed, with an error in a change of 37% (45% among films), against a bar of 15% and 90% for predicting no change", "least_change_taken_as_resolved": "57%"}, "mean bond length": {"bar": "missed, with an error in a change of 2.7% among films, against a bar of 2% and 22% for predicting no change", "least_change_taken_as_resolved": "4%"}, "mean coordination number": {"bar": "missed, with an error in a change of 13% (15% among films), against a bar of 10% and 69% for predicting no change", "least_change_taken_as_resolved": "17%"}}}, "atoms_in_the_cell": {"In": 18, "O": 61, "Sn": 17}, "density_g_per_cm3": 6.782, "youngs_modulus_gpa": 100.285, "mean_coordination": 5.8, "mean_bond_length_angstrom": 2.115, "formation_energy_ev_per_atom": -1.763, "bulk_modulus_gpa": 114.599, "shear_modulus_gpa": 37.029, "failures": [], "structure_from_the_learned_potential": {"cubic_cell_side_angstrom": 10.769, "positions_angstrom": {"In": [[10.681, 8.15, 10.002], [3.14, 0.33, 6.287], [3.789, 9.037, 1.222], [7.343, 8.384, 2.041], [8.9, 2.002, 9.608], [5.428, 2.467, 3.789], [0.434, 10.417, 1.843], [10.671, 5.268, 5.131], [8.014, 8.079, 5.662], [2.273, 3.03, 8.547], [7.752, 5.766, 8.691], [2.636, 6.19, 10.618], [4.813, 5.893, 2.176], [10.671, 4.641, 10.602], [0.218, 1.932, 6.25], [6.399, 0.697, 1.234], [2.22, 6.557, 7.479], [8.303, 3.527, 5.894]], "O": [[10.364, 1.072, 0.122], [1.095, 0.007, 6.03], [0.322, 7.332, 7.896], [6.223, 7.145, 9.242], [0.925, 8.958, 3.344], [9.983, 8.733, 1.242], [5.513, 7.699, 1.45], [3.808, 6.054, 4.126], [9.908, 0.949, 2.945], [2.427, 1.945, 10.393], [0.827, 6.239, 3.425], [0.386, 1.949, 8.429], [5.323, 9.541, 9.346], [2.462, 2.409, 6.513], [4.37, 0.779, 4.623], [6.879, 2.008, 10.438], [1.792, 9.771, 0.312], [6.335, 10.146, 2.909], [5.522, 0.889, 7.563], [1.792, 4.914, 9.096], [4.382, 6.58, 6.87], [1.788, 5.18, 6.042], [6.919, 8.828, 7.385], [9.046, 4.218, 9.46], [9.006, 1.337, 5.58], [8.25, 10.714, 8.922], [6.187, 4.365, 8.786], [4.417, 2.667, 9.066], [3.581, 3.393, 3.344], [9.136, 4.089, 3.986], [7.251, 1.88, 2.883], [0.608, 6.501, 0.219], [7.33, 5.563, 6.438], [7.44, 9.755, 0.5], [6.185, 7.712, 4.681], [9.253, 9.579, 6.423], [2.967, 7.133, 1.702], [6.962, 10.467, 5.317], [6.19, 4.836, 3.635], [3.686, 9.038, 3.407], [3.932, 4.639, 0.568], [9.4, 3.681, 1.404], [1.872, 7.995, 5.814], [1.25, 3.893, 1.369], [9.724, 7.122, 5.034], [8.767, 7.476, 9.505], [3.218, 7.539, 9.085], [4.444, 0.136, 0.57], [2.802, 0.264, 8.42], [0.866, 3.2, 4.407], [8.666, 9.119, 3.607], [6.628, 4.933, 1.008], [8.511, 6.608, 2.387], [6.518, 2.621, 5.549], [0.227, 9.769, 8.719], [4.948, 2.462, 1.459], [1.613, 1.426, 2.318], [4.551, 4.08, 6.094], [7.805, 2.296, 7.729], [10.149, 3.898, 6.626], [4.305, 9.347, 6.376]], "Sn": [[0.014, 2.754, 2.604], [2.361, 7.564, 3.857], [8.249, 0.367, 3.889], [10.157, 7.681, 3.02], [5.51, 5.844, 5.396], [4.509, 0.586, 9.365], [2.911, 2.707, 1.444], [2.768, 3.836, 5.07], [1.135, 0.453, 9.71], [0.349, 9.026, 6.771], [7.362, 8.916, 9.464], [5.756, 2.907, 7.415], [4.927, 8.118, 7.975], [7.729, 0.27, 7.056], [5.212, 9.651, 4.557], [5.653, 3.635, 10.611], [7.963, 4.665, 2.471]]}}, "structure_relaxed_by_dft": {"cubic_cell_side_angstrom": 10.741, "positions_angstrom": {"In": [[10.662, 8.133, 9.974], [3.116, 0.315, 6.274], [3.784, 9.014, 1.201], [7.298, 8.353, 2.07], [8.88, 1.999, 9.579], [5.417, 2.455, 3.771], [0.445, 10.382, 1.842], [10.652, 5.265, 5.121], [7.985, 8.001, 5.679], [2.254, 3.038, 8.521], [7.738, 5.757, 8.672], [2.622, 6.181, 10.595], [4.794, 5.861, 2.164], [10.642, 4.628, 10.573], [0.213, 1.924, 6.233], [6.389, 0.702, 1.23], [2.213, 6.542, 7.461], [8.29, 3.517, 5.878]], "O": [[10.334, 1.06, 0.137], [1.075, 10.74, 6.008], [0.303, 7.293, 7.865], [6.201, 7.115, 9.24], [0.919, 8.939, 3.348], [9.962, 8.71, 1.234], [5.489, 7.667, 1.431], [3.798, 6.036, 4.114], [9.891, 0.938, 2.942], [2.403, 1.955, 10.358], [0.824, 6.214, 3.402], [0.363, 1.948, 8.412], [5.309, 9.516, 9.35], [2.461, 2.393, 6.504], [4.341, 0.789, 4.612], [6.851, 1.998, 10.385], [1.798, 9.739, 0.305], [6.297, 10.128, 2.897], [5.514, 0.88, 7.543], [1.783, 4.92, 9.068], [4.379, 6.552, 6.87], [1.796, 5.166, 6.022], [6.892, 8.795, 7.375], [9.016, 4.207, 9.437], [8.987, 1.337, 5.565], [8.23, 10.68, 8.911], [6.169, 4.366, 8.74], [4.397, 2.667, 9.036], [3.577, 3.398, 3.323], [9.123, 4.085, 3.976], [7.253, 1.882, 2.875], [0.596, 6.485, 0.239], [7.327, 5.608, 6.399], [7.423, 9.723, 0.522], [6.164, 7.697, 4.646], [9.204, 9.549, 6.4], [2.952, 7.114, 1.702], [6.924, 10.464, 5.302], [6.175, 4.814, 3.62], [3.68, 9.018, 3.388], [3.92, 4.624, 0.544], [9.37, 3.649, 1.391], [1.879, 7.975, 5.797], [1.254, 3.888, 1.364], [9.738, 7.133, 5.044], [8.754, 7.453, 9.475], [3.197, 7.545, 9.073], [4.421, 0.158, 0.576], [2.801, 0.254, 8.403], [0.869, 3.175, 4.394], [8.639, 9.091, 3.608], [6.623, 4.919, 0.988], [8.482, 6.577, 2.395], [6.502, 2.627, 5.524], [0.239, 9.738, 8.673], [4.952, 2.467, 1.451], [1.632, 1.413, 2.313], [4.538, 4.071, 6.079], [7.782, 2.29, 7.705], [10.132, 3.898, 6.614], [4.297, 9.321, 6.371]], "Sn": [[0.022, 2.736, 2.592], [2.358, 7.543, 3.836], [8.238, 0.36, 3.887], [10.129, 7.66, 3.003], [5.489, 5.838, 5.371], [4.508, 0.591, 9.34], [2.912, 2.7, 1.431], [2.762, 3.809, 5.054], [1.128, 0.449, 9.682], [0.328, 8.981, 6.728], [7.345, 8.886, 9.46], [5.737, 2.898, 7.387], [4.913, 8.096, 7.973], [7.705, 0.259, 7.043], [5.191, 9.632, 4.552], [5.639, 3.635, 10.563], [7.943, 4.634, 2.461]]}}, "run_times": ["melt and quench on the learned potential PET-MAD-S 1.6, 3 runs (96 to 99 atoms): 2,203 to 3,297 s each on 16 vCPUs (AMD EPYC, Intel Xeon).", "r²SCAN+rVV10 relaxation in VASP, 6 runs (96 to 99 atoms): 443 to 1,543 s each on 16 vCPUs (AMD EPYC, Intel Xeon).", "r²SCAN response to a field in VASP, 4 runs (96 to 99 atoms): 1,571 to 3,548 s each on 16 vCPUs (AMD EPYC, Intel Xeon).", "r²SCAN+rVV10 force constants in VASP, 4 runs (96 to 99 atoms): 749 to 1,683 s each on 16 vCPUs (AMD EPYC, Intel Xeon).", "r²SCAN+rVV10 elastic constants in VASP, 6 runs (96 to 99 atoms): 1,162 to 3,193 s each on 16 vCPUs (AMD EPYC, Intel Xeon).", "HSE06 levels in VASP, 4 runs (96 to 99 atoms): 212 to 300 s each on 16 vCPUs (AMD EPYC, Intel Xeon).", "r²SCAN optical spectrum in VASP, 4 runs (96 to 99 atoms): 1,109 to 1,548 s each on 16 vCPUs (AMD EPYC, Intel Xeon).", "melt and quench on the learned potential PET-MAD-S 1.6, 2 runs (96 atoms): 10,281 to 11,883 s each on 4 vCPUs (AMD EPYC).", "melt and quench on the learned potential PET-MAD-S 1.6 (with VASP's single points, to correct its pressure) (99 atoms): 3,825 s on 16 vCPUs (AMD EPYC)."]}